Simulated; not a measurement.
{"formula": "KCuMnBr5", "space_group": "C2/c", "property": "magnetic ground state among collinear orders", "method": {"name": "r²SCAN+U+rVV10 (U = 1.7 eV on Mn)", "program": "dft", "known_error": "On oxides and halides with a U in our tests, it told rightly whether a magnet has a net moment or is an antiferromagnet in 158 of 184, missed measured ordered moments by 0.3 μB on average, and gave an order to 10 of 11 that really have none. Its competing phases and elements may have used any of our builds. Put on one zero, their energies agreed within 0.13 meV per atom in nine of ten, but about one magnetic run in fifty ended in another state."}, "notes": ["The moments are spins alone, and a site's is that within a sphere whose radius is about 0.4 of its atom's shortest bond.", "A label such as Br2 counts that element's sites, in the structure's order.", "The polarisation is averaged over about 0.1 eV.", "r²SCAN binds monovalent Cu in halides too weakly against divalent Cu and the metal, by 0.3 to 0.5 eV for each Cu atom in our tests against measurement. So it makes the real CuCl, CuBr and CuI unstable, and halides with less Cu too stable."], "caution": "Some of these results are doubtful; see the notes after them.", "structure": {"cell": {"a": 8.409, "b": 12.283, "c": 9.679, "beta": 111.66}, "sites": [["K", "4e", 0, 0.3365, 0.25], ["Cu", "4e", 0, 0.6752, 0.25], ["Mn", "4a", 0, 0, 0], ["Br", "4e", 0, 0.0739, 0.25], ["Br", "8f", 0.09, 0.2069, 0.5961], ["Br", "8f", 0.1712, 0.4457, 0.9414]], "relaxed_in": "r²SCAN+U+rVV10 (U = 1.7 eV on Mn)", "starting_structure": "a calculated one from the Alexandria database"}, "values": {"magnetic_order": "ferrimagnetic", "kind_of_order_is_decided_in_this_method": true, "net_moment_μB_per_formula_unit": 4.0, "magnetisation_T": 0.2, "site_moments_μB": {"Cu": -0.45, "Mn": 4.45, "Br2": -0.04, "Br3": -0.06}, "spin_polarisation_at_fermi_level_percent": 100, "whole_band_gap_of_the_insulating_spin_eV": 3.81, "list_of_orders": [{"order": "parallel spins on Mn with Cu opposed", "energy_meV_per_magnetic_atom": 0}, {"order": "spins opposed in all of the Mn–Mn pairs at 4.84 Å and half at 7.44 Å", "energy_meV_per_magnetic_atom": 7.9}, {"order": "spins opposed in none of the Mn–Mn pairs at 4.84 Å and all at 7.44 Å", "energy_meV_per_magnetic_atom": 12.5}, {"order": "spins opposed in none of the Mn–Mn pairs at 4.84 Å and 1/4 at 7.44 Å", "energy_meV_per_magnetic_atom": 33}]}, "ground_state": {"method": "r²SCAN+U+rVV10", "program": "dft", "energy_above_hull_meV_per_atom": 64}, "notes_on_the_results": {"notes": ["By their coarse meshes of k-points, the list's energies can be several meV off.", "This is the lowest state found from 11 collinear starts. The list's distances and energies, per Mn, are from rougher runs with fewer k-points, on the structure relaxed from parallel spins. With the full k-points, and relaxed only where that promised a gain, the best other state whose large spins aren't parallel lies 7.9 meV per Mn higher. The gap depends on the magnetic order: on the k-points of the final runs in r²SCAN+U+rVV10, an order with opposed spins at +7.9 meV per Mn has a gap of about 0.3 eV, where the given order has none. The list leaves out further states, from +55 up.", "The electrons with a U may settle in several states, and this is the lowest that a search found in this cell.", "It is a half-metal, with its gap in the minority spin.", "The crystal comes out as a metal with its U, which suits insulators: a U favours moments, and an order of charges or orbitals that would open a gap can be missed."]}}